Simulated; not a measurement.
{"formula": "SiTeSe", "space_group": "C2/m", "property": "shifts of the vibrations at Γ with pressure", "method": {"name": "harmonic modes at Γ, from force constants by displacements in r²SCAN+rVV10, in cells with 2% less and more volume, with the shape and atoms relaxed", "program": "The DFT code, with our own scripts for the modes and their slopes", "known_error": "In our only test on a metal, Sb, the slope was nearly twice the measured one, while in 14 insulators without moments, half of 62 measured slopes, all under 10 cm⁻¹ per GPa, were met within 0.4."}, "notes": ["A Grüneisen parameter is −d ln ν/d ln V, and a slope is that times the frequency over the bulk modulus, both at zero pressure and 0 K.", "Under 50 cm⁻¹ neither a Grüneisen parameter nor a slope counts as a value, since a small error in the forces can change them much.", "In our tests, two codes' Grüneisen parameters differed by up to 0.15 for lines above 170 cm⁻¹, and mostly by up to 0.4 for those from 90 to 150, and none under 90 was compared. For a line near 90 cm⁻¹ that pressure softens fast, they were −5.9 and −4.4.", "In our tests on 20 non-magnetic metals in r²SCAN, 1.5 times the k-points along each axis changed the highest line's Grüneisen parameter by 3% or less in 18, and by 10 and 14% in the other two.", "The cell's angles change too, so the axes' changes needn't add up to the volume's.", "The k-points can move a metal's low modes far: in our tests a denser mesh raised one by half in one metal, and made a large imaginary one real in another.", "Wavevectors q are in the reciprocal axes of the conventional cell.", "The values leave out spin–orbit coupling."], "caution": "Some of these results are doubtful; see the notes after them.", "structure": {"cell": {"a": 15.074, "b": 3.353, "c": 7.93, "beta": 118.08}, "sites": [["Si", "4i", 0.0335, 0, 0.1666], ["Te", "4i", 0.1045, 0, 0.742], ["Se", "4i", 0.3527, 0, 0.7021]], "relaxed_in": "r²SCAN+rVV10", "starting_structure": "a calculated one from the Alexandria database"}, "values": {"highest_mode_slope_cm-1_per_GPa": 6.9, "highest_mode_gruneisen_parameter": 0.23, "least_gruneisen_parameter_of_modes_from_50_cm-1": -0.1, "modes": [{"frequency_cm-1": 41, "symmetry": "Bg", "allowed_in": "Raman", "gruneisen_parameter": null, "slope_cm-1_per_GPa": null, "kinetic_energy_and_motion": "Te 94%"}, {"frequency_cm-1": 45, "symmetry": "Ag", "allowed_in": "Raman", "gruneisen_parameter": null, "slope_cm-1_per_GPa": null, "kinetic_energy_and_motion": "Te 52%, Se 43%"}, {"frequency_cm-1": 46, "symmetry": "Bu", "allowed_in": "infrared", "gruneisen_parameter": null, "slope_cm-1_per_GPa": null, "kinetic_energy_and_motion": "Se 51%, Te 43%"}, {"frequency_cm-1": 62, "symmetry": "Au", "allowed_in": "infrared", "gruneisen_parameter": -0.1, "slope_cm-1_per_GPa": -0.4, "kinetic_energy_and_motion": "Te 46%, Se 41%"}, {"frequency_cm-1": 76, "symmetry": "Ag", "allowed_in": "Raman", "gruneisen_parameter": 0.2, "slope_cm-1_per_GPa": 0.9, "kinetic_energy_and_motion": "Te 82%, Se 16%"}, {"frequency_cm-1": 106, "symmetry": "Bg", "allowed_in": "Raman", "gruneisen_parameter": 0.2, "slope_cm-1_per_GPa": 1.4, "kinetic_energy_and_motion": "Se 74%, Si 21%"}, {"frequency_cm-1": 106, "symmetry": "Ag", "allowed_in": "Raman", "gruneisen_parameter": 0.5, "slope_cm-1_per_GPa": 3.2, "kinetic_energy_and_motion": "Se 62%, Te 35%"}, {"frequency_cm-1": 123, "symmetry": "Bu", "allowed_in": "infrared", "gruneisen_parameter": 0.2, "slope_cm-1_per_GPa": 1.8, "kinetic_energy_and_motion": "Se 53%, Te 30%, Si 17%"}, {"frequency_cm-1": 175, "symmetry": "Ag", "allowed_in": "Raman", "gruneisen_parameter": 0.55, "slope_cm-1_per_GPa": 5.6, "kinetic_energy_and_motion": "Se 67%, Te 27%"}, {"frequency_cm-1": 270, "symmetry": "Bu", "allowed_in": "infrared", "gruneisen_parameter": 0.07, "slope_cm-1_per_GPa": 1.0, "kinetic_energy_and_motion": "Si 72%, Te 17%"}, {"frequency_cm-1": 376, "symmetry": "Au", "allowed_in": "infrared", "gruneisen_parameter": 0.22, "slope_cm-1_per_GPa": 4.8, "kinetic_energy_and_motion": "Si 74%, Se 26%; stretches Si–Se"}, {"frequency_cm-1": 379, "symmetry": "Bg", "allowed_in": "Raman", "gruneisen_parameter": 0.17, "slope_cm-1_per_GPa": 3.7, "kinetic_energy_and_motion": "Si 78%, Se 22%; stretches Si–Se"}, {"frequency_cm-1": 448, "symmetry": "Ag", "allowed_in": "Raman", "gruneisen_parameter": 0.21, "slope_cm-1_per_GPa": 5.5, "kinetic_energy_and_motion": "Si 91%"}, {"frequency_cm-1": 462, "symmetry": "Bu", "allowed_in": "infrared", "gruneisen_parameter": 0.19, "slope_cm-1_per_GPa": 5.1, "kinetic_energy_and_motion": "Si 81%, Se 18%; stretches Si–Se"}, {"frequency_cm-1": 517, "symmetry": "Ag", "allowed_in": "Raman", "gruneisen_parameter": 0.23, "slope_cm-1_per_GPa": 6.9, "kinetic_energy_and_motion": "Si 93%; stretches Si–Si and Si–Se"}], "bulk_modulus_GPa": 17, "percent_change_of_axes_for_1_percent_of_volume": {"a": 0.47, "b": 0.08, "c": 0.36}}, "ground_state": {"method": "r²SCAN+rVV10", "program": "dft", "energy_above_hull_meV_per_atom": 112, "magnetic_order": "none"}, "notes_on_the_results": {"notes": ["If it's really a metal, free electrons largely hide the infrared lines.", "Its harmonic spectrum, by frozen waves, has a mode of 31i cm⁻¹ at q = (1/4, 1/4, −1/4), so the crystal may distort at 0 K, and all of this is for the undistorted structure."]}, "run_times": {"this_property": ["r²SCAN+rVV10 relaxation in a fixed cell, 9 runs (6 atoms, 512 k-points): from 12 s (1 step) to 29 s (5 steps) on 16 vCPUs, summing to 2.7 min.", "r²SCAN+rVV10 finite-difference Γ-point phonons with their ground state, 3 runs (6 atoms, 512 k-points): 4.0 to 8.6 min each on 16 vCPUs, summing to 18 min.", "Together these used 5.4 vCPU-hours."]}}